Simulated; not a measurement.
{"formula": "BaPdAuIn", "space_group": "R3m", "property": "plasma frequency and Fermi velocity", "method": {"name": "r²SCAN", "program": "The DFT code and BoltzTraP2 26.3.1", "known_error": "In our tests on 28 metals, its plasma frequencies missed the measured ones by 13% in the median and were mostly too high, most of all in the magnets Fe and FeSn, at 1.7 and 2.6 times the measured."}, "notes": ["BoltzTraP2 interpolated the bands from 196 irreducible k-points. The sums over the Fermi surface are at 300 K, without spin–orbit coupling. The plasma frequency is Drude's, unscreened. All electrons are taken to have one mean free path λ, which isn't calculated. Correlations that make electrons heavier are left out."], "values": {"plasma_frequency_eV": 5.04, "rms_fermi_velocity_1e5_m_per_s": 7.54, "resistivity_times_mean_free_path_1e-16_ohm_m2": 16.0, "lowest_plasma_frequency_eV": 2.54, "highest_plasma_frequency_eV": 5.91, "resistivity_times_mean_free_path_along_best_axis_1e-16_ohm_m2": 12.2, "resistivity_times_mean_free_path_along_worst_axis_1e-16_ohm_m2": 43.1}, "structure": {"cell": {"a": 4.726, "c": 16.697}, "sites": [["Ba", "3a", 0, 0, 0], ["Pd", "3a", 0, 0, 0.1947], ["Au", "3a", 0, 0, 0.7993], ["In", "3a", 0, 0, 0.5096]], "relaxed_in": "r²SCAN", "starting_structure": "a calculated one from the Alexandria database"}, "ground_state": {"method": "r²SCAN", "program": "dft", "energy_above_hull_meV_per_atom": 64, "magnetic_order": "none"}, "notes_on_the_results": {"notes": ["The plasma frequency is 5.91 eV in the ab plane and 2.54 along c, with a root mean square of 5.04. On their own k-mesh, these sums have 0.46 states per eV and atom at the Fermi level.", "The resistivity times λ is 12.2 × 10⁻¹⁶ Ω m² in the ab plane and 43.1 along c, with a harmonic mean of 16.0."]}, "run_times": {"this_property": ["r²SCAN single point with band energies, 3 runs (4 atoms, 500 k-points): from 18 s (bands at 80 k-points) to 30 s (bands at 320 k-points) on 4 vCPUs (AMD EPYC), summing to 75 s.", "BoltzTraP2, band interpolation and Boltzmann transport, 2 runs (4 atoms, 2 bands): 8 s (196 irreducible k-points) and 9 s (80 irreducible k-points) on 4 vCPUs (AMD EPYC).", "Together these used 6.1 vCPU-minutes."]}}